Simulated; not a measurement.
{"formula": "CrNi2Rh", "space_group": "Pmm2", "property": "orbital make-up of the electronic states", "method": {"name": "r²SCAN, with Löwdin's projections of the states", "program": "our DFT code", "known_error": "In our tests on 61 crystals, our DFT code and VASP agreed within 0.05 eV on a centre and 1 point on a share nine times in ten, but another choice of orbitals often changes a share by 10 to 60% of itself, and typically moves a centre by 0.1 eV, or by 0.3 for an early metal's d and 0.7 for a metal's p."}, "notes": ["Our DFT code projects the states on free atoms' orbitals, made orthogonal by Löwdin's method, and our own script averages over energy, so counts and shares are approximate.", "A shell's centre is the mean energy of the middle 80% of its filled states, over all its element's atoms, and its marks are the means around their 10% and 90% points. Its count includes its share of the bonds, so a formally empty shell has one too.", "Energies are from the Fermi level, and states are counted down to −12 eV, or −17 for Cr 3d. A shell may have gaps between its marks, so its centre is a mean and needn't be a level. Weight in a distant band can pull a mark far out, and the centre too.", "Densities of states are of both spins, and are converged to about 5%, except beside narrow peaks and in dips. Those at the Fermi level are averaged over about 0.1 eV, so beside a steep edge they take in its tail.", "The rest of the states lies in shells that aren't named, such as most elements' outer s, or in no orbital, as between the atoms. Most metals' empty p shells aren't projected on, so their neighbours' counts and shares take in part of that weight.", "The remaining notes are on the crystal's structure and ground state.", "r²SCAN puts the magnetic metals Cr, Fe and Co too low in energy beside many of their compounds, so one that has been made can seem unstable, most of all where that element is among its competing phases.", "r²SCAN can give a metal moments that are too large, or that the real one lacks, and can choose the wrong order."], "structure": {"cell": {"a": 2.606, "b": 3.572, "c": 5.113}, "sites": [["Cr", "1a", 0, 0, 0], ["Ni", "1a", 0, 0, 0.4792], ["Ni", "1d", 0.5, 0.5, 0.2499], ["Rh", "1d", 0.5, 0.5, 0.7435]], "relaxed_in": "r²SCAN", "starting_structure": "a calculated one from the Alexandria database"}, "values": {"filled_shells": {"Cr 3d": {"electrons_per_atom": 5.0, "centre_eV": -2.32, "lower_mark_eV": -4.6, "upper_mark_eV": -0.5}, "Ni 3d": {"electrons_per_atom": 8.8, "centre_eV": -1.9, "lower_mark_eV": -3.8, "upper_mark_eV": -0.4}, "Rh 4d": {"electrons_per_atom": 8.3, "centre_eV": -3.11, "lower_mark_eV": -5.1, "upper_mark_eV": -0.7}}, "states_at_the_fermi_level_per_eV_per_atom": 0.98, "mean_states_per_eV_per_atom_in_ranges_from_the_fermi_level": {"−1.5 to 0 eV": 1.84, "−0.3 to 0 eV": 1.48, "0 to 0.3 eV": 0.75, "0 to 1.5 eV": 0.75}, "shares_at_the_fermi_level_percent": {"Ni 3d": 58, "Cr 3d": 17, "Rh 4d": 17, "the rest": 8}, "states_at_the_fermi_level_per_eV_per_atom_of_its_element": {"Cr 3d": 0.68, "Ni 3d": 1.13, "Rh 4d": 0.68}}, "ground_state": {"method": "r²SCAN", "program": "our DFT code", "energy_above_hull_meV_per_atom": 71, "magnetic_order": "antiferromagnetic"}, "notes_on_the_results": {"notes": ["Within 1.5 eV of the Fermi level the density of states, per eV and atom and averaged over about 0.1 eV, is highest (2.15) at −1.15 eV. Within 1.5 eV of the Fermi level it is lowest (0.52) at +1.15 eV."]}, "run_times": {"this_property": ["Our DFT code, r²SCAN single point with density of states (8 atoms, 567 k-points, 3,328-point k-mesh for the density of states, spin-polarised): 67 s on 16 vCPUs (Intel Xeon)."]}}